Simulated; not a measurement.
{"material": "amorphous As₃₃Ge₃₂Se₃₅", "family": "selector and phase-change alloys", "design": {"base": "As", "second": "Se", "second_percent": 35, "third": "Ge", "third_percent": 32, "fourth": null, "fourth_percent": 0}, "nominal_atomic_percent": {"As": 33.0, "Ge": 32.0, "Se": 35.0}, "method": "One cell of this glass, which learned potentials quenched from the melt and DFT then relaxed. One cell's values scatter about the glass's. The melts were cooled under a load, which was chosen to bring six trial glasses near their measured densities. So fast a quench leaves more disorder than a real glass has, and the composition may really crystallise or unmix. VASP then calculated the cells in r²SCAN+rVV10 at one k-point, without spin. A cell counts as relaxed if no force is over 0.15 eV/Å. A learned potential proposes how the ions follow a strain or a field, and directions in which it slides are pinned. That can leave one cell's modulus a fifth too high. The moduli are Voigt's averages, an upper bound. Neighbours are counted within 0.4 Å of the sum of their covalent radii but not across four-membered rings, and their means are over the atoms. The mean bond length averages each kind of bond's median. The formation energy is from the elements' crystals and molecules, whose runs had their own cutoff and k-meshes, with no correction. The electrons' responses are plain r²SCAN's. The spectrum is of independent electrons on a finer mesh, with the empty bands raised by HSE06's shift. Tauc's line is fitted where α is 100,000 to 400,000 per cm. The index is at 1550 nm, from that spectrum alone. The index leaves out the defects' absorption, below the Tauc gap or under 0.25 eV in r²SCAN. A nearly gapless cell's index can be a fifth from the others'.", "check_against_measurements": {"summary": "Against measurements on chalcogenide films and glasses, this method's mean error, and its root-mean-square error in a change, were: density 3% low and 4% (32 cases, and 1 with no value); Young's modulus 14% low and 20% (32 cases); index 7% high and 11% (18 cases); dielectric constant κ 4% high and 24% (8 cases, and 2 with no value); Tauc gap 22% low and 29% (27 cases). Over amorphous materials of all sorts, they were 1% high and 2% for 50 bond lengths, and 1% high and 13% for 53 coordination numbers. Between like materials the Tauc gap did no better than predicting no change. There were too few cases to judge dielectric constant κ. No formation energy or thermal conductivity was compared.", "properties": {"density": {"bar": "met", "least_change_taken_as_resolved": "10%"}, "Young's modulus": {"bar": "missed, with an error in a change of 20%, against a bar of 13% and 44% for predicting no change", "least_change_taken_as_resolved": "22%"}, "refractive index": {"bar": "missed, with an error in a change of 11%, against a bar of 3.5% and 22% for predicting no change", "least_change_taken_as_resolved": "13%"}, "mean bond length": {"bar": "missed, with an error in a change of 2.7% among films, against a bar of 2% and 22% for predicting no change", "least_change_taken_as_resolved": "4%"}, "mean coordination number": {"bar": "missed, with an error in a change of 13% (15% among films), against a bar of 10% and 69% for predicting no change", "least_change_taken_as_resolved": "17%"}}, "failed": {"Tauc gap, between like materials": "an error in a change of 29%, against a bar of 9% and 24% for predicting no change"}}, "atoms_in_the_cell": {"As": 34, "Ge": 33, "Se": 36}, "density_g_per_cm3": 4.718, "youngs_modulus_gpa": 24.223, "mean_coordination": 2.971, "mean_bond_length_angstrom": 2.456, "formation_energy_ev_per_atom": -0.038, "static_dielectric_constant": 14.56, "refractive_index": 3.503, "tauc_gap_ev": 0.955, "bulk_modulus_gpa": 21.073, "shear_modulus_gpa": 9.257, "electronic_dielectric_constant": 10.724, "hse06_gap_between_levels_at_gamma_ev": 0.926, "failures": [], "structure_from_the_learned_potential": {"cubic_cell_side_angstrom": 14.0, "positions_angstrom": {"As": [[12.043, 11.083, 0.034], [4.883, 3.411, 13.541], [0.025, 0.657, 0.504], [2.723, 12.284, 10.629], [7.203, 13.459, 5.79], [9.361, 12.36, 2.964], [5.448, 9.51, 9.676], [9.715, 10.236, 5.916], [8.87, 9.993, 3.593], [11.442, 5.676, 0.859], [1.023, 9.158, 10.458], [10.116, 0.387, 13.373], [4.85, 11.248, 11.391], [2.559, 5.431, 2.08], [5.039, 0.689, 5.662], [4.79, 10.227, 0.896], [2.679, 6.95, 8.201], [8.118, 1.248, 7.277], [6.249, 12.137, 0.143], [4.691, 1.815, 9.637], [7.963, 9.522, 9.952], [2.964, 13.552, 2.387], [1.818, 2.499, 0.306], [8.178, 10.755, 13.437], [6.464, 2.674, 6.172], [12.915, 12.27, 12.068], [8.992, 6.375, 11.598], [3.833, 1.163, 13.599], [5.465, 10.378, 7.278], [1.59, 12.762, 0.523], [3.519, 9.805, 12.895], [6.684, 12.401, 7.94], [7.073, 2.868, 12.614], [1.525, 9.2, 8.071]], "Ge": [[4.708, 7.605, 12.135], [7.792, 9.592, 7.448], [6.663, 8.468, 1.376], [9.872, 12.224, 0.54], [3.185, 0.652, 11.239], [7.458, 4.674, 10.859], [12.775, 11.647, 3.882], [13.66, 1.626, 7.218], [3.863, 6.521, 3.981], [3.449, 11.079, 2.963], [10.937, 8.697, 2.84], [8.546, 11.65, 11.119], [10.667, 13.026, 11.402], [4.758, 13.953, 7.992], [0.732, 8.025, 3.432], [12.276, 13.589, 7.913], [7.307, 2.509, 3.85], [10.141, 1.681, 5.94], [12.847, 10.39, 10.491], [1.129, 13.977, 4.014], [9.996, 4.775, 13.104], [7.589, 0.393, 13.042], [6.869, 5.628, 4.841], [0.971, 2.701, 9.07], [6.966, 12.693, 2.455], [9.98, 7.793, 6.093], [13.481, 3.709, 12.372], [3.645, 4.097, 11.442], [10.53, 5.06, 9.838], [12.176, 8.658, 13.173], [13.962, 11.234, 1.654], [1.41, 6.693, 10.347], [13.73, 7.868, 6.973]], "Se": [[13.328, 5.965, 13.437], [7.291, 13.67, 10.761], [10.925, 0.58, 9.597], [11.095, 3.199, 11.682], [7.994, 7.193, 7.297], [2.655, 8.478, 4.705], [6.279, 0.967, 2.349], [11.01, 13.454, 5.882], [10.986, 9.012, 11.015], [5.672, 11.396, 4.004], [9.696, 2.419, 3.726], [13.103, 0.435, 2.741], [6.415, 4.36, 2.753], [2.734, 3.037, 2.488], [5.79, 6.616, 0.047], [2.761, 12.675, 8.268], [10.199, 7.805, 0.52], [8.428, 3.6, 0.408], [4.515, 5.287, 5.833], [3.161, 3.063, 8.233], [0.693, 12.078, 5.324], [1.341, 1.819, 5.517], [0.862, 1.17, 10.856], [10.111, 6.658, 4.021], [0.447, 5.693, 3.226], [8.517, 3.85, 8.96], [13.902, 4.75, 10.035], [11.582, 7.346, 7.84], [0.796, 8.97, 1.26], [11.855, 3.141, 6.805], [1.016, 5.842, 6.838], [2.57, 6.255, 12.432], [5.339, 5.517, 10.228], [5.92, 7.753, 3.718], [12.929, 11.299, 8.242], [13.024, 8.901, 4.848]]}}, "structure_relaxed_by_dft": {"cubic_cell_side_angstrom": 13.995, "positions_angstrom": {"As": [[12.063, 11.057, 0.008], [4.808, 3.435, 13.675], [13.969, 0.635, 0.495], [2.792, 12.254, 10.632], [7.318, 13.454, 5.801], [9.397, 12.407, 2.95], [5.411, 9.471, 9.539], [9.756, 10.261, 5.875], [8.894, 10.035, 3.542], [11.281, 5.625, 0.829], [0.942, 9.107, 10.443], [10.119, 0.397, 13.384], [4.971, 11.195, 11.276], [2.654, 5.379, 2.112], [5.141, 0.692, 5.603], [4.843, 10.188, 0.927], [2.688, 6.863, 8.312], [8.279, 1.27, 7.256], [6.287, 12.096, 0.121], [4.744, 1.774, 9.641], [7.926, 9.541, 9.929], [2.979, 13.585, 2.339], [1.786, 2.456, 0.273], [8.249, 10.742, 13.436], [6.574, 2.662, 6.176], [12.935, 12.301, 12.055], [8.93, 6.535, 11.56], [3.821, 1.14, 13.608], [5.469, 10.426, 7.23], [1.569, 12.761, 0.507], [3.666, 9.692, 12.818], [6.726, 12.408, 7.952], [6.897, 2.912, 12.535], [1.559, 9.135, 8.069]], "Ge": [[4.498, 7.356, 12.514], [7.829, 9.624, 7.424], [6.738, 8.46, 1.541], [9.911, 12.223, 0.541], [3.207, 0.644, 11.229], [7.255, 4.904, 11.007], [12.811, 11.438, 3.958], [13.747, 1.589, 7.197], [3.903, 6.454, 4.091], [3.447, 11.101, 2.998], [10.975, 8.747, 2.788], [8.593, 11.66, 11.123], [10.695, 13.07, 11.397], [4.793, 13.948, 7.948], [0.771, 8.0, 3.359], [12.353, 13.585, 7.892], [7.369, 2.511, 3.821], [10.248, 1.697, 5.863], [12.81, 10.437, 10.441], [1.165, 13.912, 3.986], [9.835, 4.826, 13.018], [7.55, 0.425, 13.059], [6.952, 5.624, 4.939], [1.011, 2.705, 9.055], [6.992, 12.729, 2.422], [10.003, 7.828, 6.046], [13.243, 3.561, 12.293], [3.476, 4.117, 11.618], [10.156, 5.132, 9.656], [12.206, 8.635, 13.083], [13.958, 11.198, 1.661], [1.281, 6.653, 10.392], [13.82, 7.812, 6.9]], "Se": [[13.144, 5.827, 13.385], [7.312, 13.685, 10.768], [11.069, 0.634, 9.604], [10.858, 3.292, 11.492], [8.06, 7.216, 7.315], [2.649, 8.422, 4.708], [6.301, 1.019, 2.291], [11.143, 13.467, 5.819], [10.922, 9.106, 10.973], [5.681, 11.501, 4.009], [9.766, 2.435, 3.66], [13.141, 0.513, 2.751], [6.458, 4.423, 2.82], [2.672, 2.953, 2.471], [5.845, 6.53, 0.228], [2.812, 12.621, 8.275], [10.21, 7.855, 0.466], [8.33, 3.583, 0.32], [4.627, 5.307, 5.982], [3.238, 3.138, 8.317], [0.803, 11.976, 5.306], [1.529, 1.662, 5.582], [0.878, 1.087, 10.772], [10.077, 6.706, 3.966], [0.479, 5.675, 3.112], [8.009, 3.999, 9.002], [13.791, 4.693, 10.016], [11.655, 7.355, 7.758], [0.881, 8.98, 1.216], [11.957, 3.142, 6.749], [1.1, 5.767, 6.847], [2.271, 6.2, 12.625], [5.067, 5.939, 10.546], [5.929, 7.764, 3.867], [12.812, 11.239, 8.165], [13.009, 8.829, 4.762]]}}, "run_times": ["melt and quench on a learned NEP in LAMMPS, and an anneal on PET-MAD-S 1.6, 6 runs (97 to 103 atoms): 803 to 1,017 s each on 4 vCPUs (AMD EPYC, Intel Xeon).", "r²SCAN+rVV10 relaxation in VASP, 6 runs (97 to 103 atoms): 414 to 1,389 s each on 16 vCPUs (AMD EPYC, Intel Xeon).", "r²SCAN response to a field in VASP, 4 runs (97 to 103 atoms): 1,631 to 2,860 s each on 16 vCPUs (AMD EPYC, Intel Xeon).", "r²SCAN+rVV10 force constants in VASP, 4 runs (97 to 103 atoms): 523 to 864 s each on 16 vCPUs (AMD EPYC, Intel Xeon).", "r²SCAN+rVV10 elastic constants in VASP, 6 runs (97 to 103 atoms): 691 to 1,587 s each on 16 vCPUs (AMD EPYC, Intel Xeon).", "HSE06 levels in VASP, 4 runs (97 to 103 atoms): 171 to 240 s each on 16 vCPUs (AMD EPYC, Intel Xeon).", "r²SCAN optical spectrum in VASP, 4 runs (97 to 103 atoms): 338 to 764 s each on 16 vCPUs (AMD EPYC, Intel Xeon)."]}